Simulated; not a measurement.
{"formula": "C7H7CuINO2", "space_group": "P2_1/c", "property": "effective masses", "method": {"name": "r²SCAN+rVV10 without spin–orbit coupling or phonons, as the bare bands' conductivity masses, averaged over each edge's carriers at 300 K", "program": "The DFT code and BoltzTraP2 26.3.1"}, "notes": ["A carrier's mass is the harmonic mean over directions.", "The distance to the next band is the least at one k-point, among the states within 0.1 eV of the edge.", "Spin–orbit coupling on its heavy atoms can change the masses markedly.", "Values are capped at 50 mₑ. A heavier mass is only rough, and the interpolation's noise can make it far too light.", "The remaining notes are on the crystal's structure and ground state.", "r²SCAN binds monovalent Cu in halides too weakly against divalent Cu and the metal, by 0.3 to 0.5 eV for each Cu atom in our tests against measurement. So it makes the real CuCl, CuBr and CuI unstable, and halides with less Cu too stable.", "r²SCAN+rVV10 puts Cu's and Ag's filled d levels too high, so such a compound's gap is typically 0.6 to 1.1 eV too narrow, and can close."], "caution": "Some of these results are doubtful; see the notes after them.", "structure": {"cell": {"a": 4.029, "b": 13.559, "c": 15.561, "beta": 88.7}, "sites": [["N", "4e", 0.0357, 0.1507, 0.3696], ["H", "4e", 0.0274, 0.7239, 0.015], ["H", "4e", 0.0472, 0.5061, 0.267], ["H", "4e", 0.225, 0.7269, 0.3235], ["H", "4e", 0.3576, 0.0437, 0.257], ["H", "4e", 0.1587, 0.0915, 0.1644], ["H", "4e", 0.3397, 0.5481, 0.4553], ["H", "4e", 0.4502, 0.6352, 0.7338], ["Cu", "4e", 0.1644, 0.0289, 0.432], ["C", "4e", 0.0137, 0.652, 0.2163], ["C", "4e", 0.0769, 0.7268, 0.0831], ["C", "4e", 0.1228, 0.0692, 0.2313], ["C", "4e", 0.1888, 0.7284, 0.2547], ["C", "4e", 0.25, 0.6947, 0.6176], ["C", "4e", 0.3118, 0.6949, 0.7053], ["C", "4e", 0.3662, 0.6115, 0.5641], ["O", "4e", 0.2566, 0.6101, 0.4853], ["O", "4e", 0.4485, 0.0478, 0.9067], ["I", "4e", 0.3343, 0.0919, 0.5907]], "relaxed_in": "r²SCAN+rVV10", "starting_structure": "a measured one from the Crystallography Open Database"}, "values": {"electron_mass_mₑ": 3.9, "electron_masses_by_direction_mₑ": {"at 7° from the normal to the bc plane": 1.8, "at 7° from c": 9.7, "along b": 10}, "electron_density_of_states_mass_mₑ": 3.8, "effective_density_of_conduction_states_at_300_K_per_cm3": 1.9e+20, "conduction_bottom_at": "Γ", "distance_to_the_next_conduction_band_eV": 0.0, "hole_mass_mₑ": 4.3, "hole_masses_by_direction_mₑ": {"along a": 1.5, "normal to the ab plane": 46, "along b": "over 50"}, "hole_density_of_states_mass_mₑ": 4.7, "effective_density_of_valence_states_at_300_K_per_cm3": 2.6e+20, "valence_top_at": "Γ", "distance_to_the_next_valence_band_eV": 0.0}, "ground_state": {"method": "r²SCAN+rVV10", "program": "dft", "energy_above_hull_meV_per_atom": 176, "magnetic_order": "none"}, "notes_on_the_results": {"notes": ["Holes, whose edge lies at Γ: 1.53 mₑ along a, 45.7 normal to the ab plane and 52 along b, with a harmonic mean of 4.32. Their density-of-states mass, with all bands and valleys, is 4.70 mₑ. At the edge's own wavevector, the next band lies 0.04 eV lower. Among the states within 0.1 eV of the edge, that vertical distance falls to zero.", "The gap of these bands, 1.04 eV, is well under HSE06's with spin–orbit coupling, 1.91, so their edges may be other states than the real ones, or have other shapes.", "The remaining notes are on the crystal's structure and ground state.", "Its volume ends 6% smaller than in the measured structure from which it began. The calculation leaves out thermal and zero-point expansion."], "on_the_method": {"known_error": "We have no test on bands as narrow as its electrons' and holes', whose masses depend strongly on the functional, and whose real carriers often hop as small polarons."}}, "run_times": {"this_property": ["r²SCAN+rVV10 single point with band energies, 5 runs (76 atoms, 12 k-points): from 20 s (bands at 28 k-points) to 3.9 min (bands at 320 k-points) on 16 vCPUs (AMD EPYC), summing to 9.0 min.", "BoltzTraP2, band interpolation and Boltzmann transport (76 atoms, 12 bands, 237 irreducible k-points): 3 s on 4 vCPUs (Intel Xeon).", "Together these used 2.4 vCPU-hours."]}}